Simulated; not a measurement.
{"formula": "ZnRh2O4", "space_group": "Fd-3m", "property": "effective masses", "method": {"name": "r²SCAN without spin–orbit coupling or phonons, as the bare bands' conductivity masses, averaged over each edge's carriers at 300 K", "program": "The DFT code and BoltzTraP2 26.3.1"}, "notes": ["The distance to the next band is the least at one k-point, among the states within 0.1 eV of the edge.", "Coordinates of k are in the reciprocal axes of the conventional cell.", "The remaining notes are on the crystal's structure and ground state.", "The gap of an oxide of Zn, Cd, In or tetravalent Sn in r²SCAN is often half the real one."], "caution": "Some of these results are doubtful; see the notes after them.", "structure": {"origin_choice": 2, "cell": {"a": 8.52}, "sites": [["Zn", "8a", 0.125, 0.125, 0.125], ["Rh", "16d", 0.5, 0.5, 0.5], ["O", "32e", 0.2599, 0.2599, 0.2599]], "relaxed_in": "r²SCAN", "starting_structure": "a measured one from the Crystallography Open Database"}, "values": {"electron_mass_mₑ": 0.59, "electron_density_of_states_mass_mₑ": 1.9, "effective_density_of_conduction_states_at_300_K_per_cm3": 6.5e+19, "conduction_bottom_at": "near k = (0.95, 0, 0)", "distance_to_the_next_conduction_band_eV": 0.0, "hole_mass_mₑ": 3.0, "hole_density_of_states_mass_mₑ": 8.9, "effective_density_of_valence_states_at_300_K_per_cm3": 6.7e+20, "valence_top_at": "near k = (0.95, 0, 0)", "distance_to_the_next_valence_band_eV": 0.0}, "ground_state": {"method": "r²SCAN", "program": "dft", "energy_above_hull_meV_per_atom": 0, "magnetic_order": "none"}, "notes_on_the_results": {"notes": ["Two bands meet at the valence top.", "The gap of these bands, 1.38 eV, is well under HSE06's with spin–orbit coupling, 2.91, but HSE06 can overstate the gaps of such compounds, so either may be the nearer."], "on_the_method": {"known_error": "We have no test on bands as narrow as its holes', whose masses depend strongly on the functional, and whose real carriers often hop as small polarons."}}, "run_times": {"this_property": ["r²SCAN single point with band energies, 4 runs (14 atoms, 4×4×4 k-mesh): from 5 s (bands at 1 k-point) to 19 s (bands at 103 k-points) on 4 vCPUs (Intel Xeon), summing to 51 s.", "r²SCAN single point with band energies, 3 runs (14 atoms, 4×4×4 k-mesh): from 7 s to 17 s (both of those: bands at 320 k-points) on 16 vCPUs, summing to 33 s.", "BoltzTraP2, band interpolation and Boltzmann transport (14 atoms, 8 bands, 300 irreducible k-points): 13 s on 4 vCPUs (AMD EPYC).", "Together these used 13 vCPU-minutes."]}}